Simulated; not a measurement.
{"formula": "SrSmInBr6", "space_group": "P-31c", "property": "refractive index and optical absorption", "method": {"name": "r²SCAN+rVV10 by independent particles, moved to HSE06's gap, without excitons, local fields, phonons or spin–orbit coupling", "program": "our DFT code", "known_error": "We have no test with 4f electrons held in the core, and in our tests on 54 other crystals with direct gaps over 1.2 eV, it missed the refractive index measured below the gap by 3% on average."}, "notes": ["The 4f electrons of Sm are held in the core, so every transition from or to them is missing, and the real crystal can absorb light below these onsets.", "Spin–orbit coupling, which is left out, may lower the onsets.", "The onsets share the error of HSE06's gap. In our tests on six semiconductors with 4f electrons in the core, HSE06's gap was narrower than the measured one, mostly an edge of absorption, by 0.35 eV on average and by up to 0.6.", "The remaining notes are on the crystal's structure and ground state.", "Sm is calculated as trivalent, with its 4f electrons held in the core, so their moment and levels are left out. Its PAW file is pslibrary's, regenerated with an added f projector that was set by agreement with VASP.", "Sm's empty 4f level may really lie below the conduction band, and narrow the gap.", "The gap in r²SCAN+rVV10 is usually too narrow, unless a real 4f level lies inside it."], "structure": {"cell": {"a": 7.654, "c": 13.301}, "sites": [["Sr", "2c", "1/3", "2/3", 0.25], ["Sm", "2d", "2/3", "1/3", 0.25], ["In", "2b", 0, 0, 0], ["Br", "12i", 0.0179, 0.3731, 0.6263]], "relaxed_in": "r²SCAN+rVV10", "starting_structure": "a calculated one from the Alexandria database"}, "values": {"refractive_index_at_long_wavelengths": 1.89, "electronic_permittivity": 3.58, "refractive_index_at_589_nm": 1.96, "refractive_index_at_589_nm_by_polarisation": {"across c": 1.97, "along c": 1.95}, "birefringence_at_long_wavelengths": 0.022, "birefringence_at_589_nm": 0.022, "abbe_number": 18, "onset_of_direct_absorption_at_1_per_μm_eV": 3.94, "onset_above_band_gap_eV": 0.26, "onset_of_direct_absorption_at_10_per_μm_eV": 4.14, "direct_absorption_at_589_nm_per_μm": 0, "efficiency_of_an_ideal_solar_cell_0.5_μm_thick_by_direct_absorption_percent": 0.1}, "ground_state": {"method": "r²SCAN+rVV10", "program": "our DFT code", "energy_above_hull_meV_per_atom": 64, "magnetic_order_without_4f_moments": "none"}, "notes_on_the_results": {"notes": ["Every transition is moved up by 0.56 eV, which makes the least direct gap 3.90 eV, as in HSE06. The band gap in HSE06 is 3.68 eV, and without phonons nothing is absorbed between the two.", "The transition across r²SCAN+rVV10's least direct gap, at Γ, is allowed: its Kane energy 2|p|²/m is 1.26 eV, as a mean over polarisations (1.5 across c and 0.72 along c). That is summed over the 3 transitions within about 0.03 eV of the lowest.", "The polarisations' onsets lie close together: their spread, from where one reaches 1 per μm to where all do, is 0.08 eV.", "Up to 11 eV, the mean ε₂, smoothed by 0.1 eV, has 5 peaks, of which the lowest in energy and the most prominent are 3.5 at 4.3 eV, 4.4 at 5.8 eV, 3.9 at 7.9 eV and 3.5 at 9.2 eV."]}, "run_times": {"this_property": ["Our DFT code, HSE06 single point with band energies (18 atoms, 12 k-points, bands at 3 k-points): 3.8 min on 16 vCPUs (Intel Xeon).", "Our DFT code, r²SCAN+rVV10 single point with independent-particle optics (18 atoms, 48 k-points, 210 bands, k·p interpolation between the k-points): 2.8 min on 4 vCPUs (Intel Xeon).", "Our DFT code, r²SCAN+rVV10 single point with independent-particle optics (18 atoms, 48 k-points, 1 k-point for the optics, 65 empty bands): 1.7 min on 4 vCPUs (Intel Xeon).", "Together these used 78 vCPU-minutes."]}}